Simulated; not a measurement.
{"formula": "Sc3RuC4", "space_group": "Immm", "property": "vacancy", "of": {"defect": "C vacancy", "charge": 0}, "method": {"name": "r²SCAN supercell, relaxed in a fixed cell", "program": "dft", "known_error": "In 25 pure metals the vacancy's energy was 0.3 eV from the measured one on average and up to 1.1 eV off; no alloy or metallic compound was checked, and of magnetic compounds only two oxides, whose O vacancies were 0.3 and 0.9 eV too high."}, "notes": ["It is in a supercell of 72 atoms that repeats every 9.9 Å.", "In the compound the chemical potential of C is at most its element's, and wherever it is lower, the vacancy costs less by as much."], "structure": {"cell": {"a": 3.311, "b": 4.495, "c": 12.366}, "sites": [["Sc", "2a", 0, 0, 0], ["Sc", "4j", 0.5, 0, 0.3105], ["Ru", "2c", 0.5, 0.5, 0], ["C", "8l", 0, 0.3416, 0.3705]], "relaxed_in": "r²SCAN", "starting_structure": "a measured one from the Crystallography Open Database"}, "values": {"formation_energy_with_its_atom_put_in_its_element_eV": 1.68, "the_same_with_no_atom_moved_eV": 1.94, "element_as": "graphite (space group P6_3/mmc)", "change_of_net_moment_muB": 0.0}, "ground_state": {"method": "r²SCAN", "program": "dft", "energy_above_hull_meV_per_atom": 0, "magnetic_order": "none"}, "notes_on_the_results": {"notes": ["Relaxing moves the nearest atom, C, by 0.07 Å outwards.", "A learned potential (PET-OMat) gave DFT its first guess, and found no other low minimum by pushing the atoms around this vacancy."]}, "run_times": {"this_property": ["The learned potential PET-OMat, relaxations of a supercell with a vacancy (71 atoms, 1 defect position): 50 s on 16 vCPUs (AMD EPYC).", "r²SCAN relaxation in a fixed cell, 2 runs (3×3×3 k-mesh): 46 s (72 atoms, 5 steps) and 59 s (71 atoms, 8 steps) on 16 vCPUs (AMD EPYC).", "r²SCAN single point, 6 runs: from 24 s (8 atoms, 1,728 k-points) to 2.5 min (72 atoms, 192 k-points) on 16 vCPUs (AMD EPYC), summing to 8.6 min.", "r²SCAN single point (8 atoms, 243 k-points): 6 s on 4 vCPUs (AMD EPYC).", "Together these used 3.0 vCPU-hours.", "Its runs, timed or not, include those on the perfect crystal, but not any shared ones behind its element's energy."]}}